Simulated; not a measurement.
{"formula": "LaY3O6", "space_group": "Ia-3", "property": "surface energy and band edges", "of": {"face": "(1 0 0)", "termination": "half a plane of O, with half a plane of Y at 1.28 Å, Y at 1.59 Å, 2 O at 2.40 Å, half a plane of O at 2.57 Å and 2 O at 2.85 Å beneath it as cut"}, "method": {"name": "r²SCAN on a slab, with HSE06 for the band edges that are marked so", "program": "dft", "known_error": "In our tests on ten faces, ionisation energies were on average 0.4 eV off in HSE06 and 0.8 in r²SCAN, and up to 1.1 and 1.7 too low (MgO), and seven faces' affinities 0.3 and 0.4 eV off on average, and up to 0.9 and 1.2; the surface energy is untested."}, "notes": ["The band edges are the crystal's own, and leave out the face's states in the gap.", "The cut isn't flat, but goes round some atoms.", "The cut breaks 13.7 Y–O (2.25 to 2.26 Å) and 3.4 La–O (2.41 Å) bonds per nm², for the two new faces together.", "The slab is bare and stoichiometric. A learned potential (PET-OMat) chose its cut and starting positions, from which r²SCAN relaxed it, with its middle held. A reconstruction may have been missed.", "The remaining notes are on the crystal's structure and ground state.", "The gap in r²SCAN is typically 20 to 30% too narrow, by our tests."], "structure": {"cell": {"a": 10.801}, "sites": [["La", "8a", 0, 0, 0], ["Y", "24d", 0.2787, 0, 0.25], ["O", "48e", 0.1046, 0.1466, 0.6312]], "relaxed_in": "r²SCAN", "starting_structure": "an ordered model of a disordered alloy, made by putting other elements into a structure from the Materials Project or the Crystallography Open Database and relaxing it with the learned potential PET-OMat", "slab": {"atoms": 120, "thickness_A": 16.2, "surface_cell": {"a": 10.8, "b": 10.8, "gamma": 90.0}}}, "values": {"surface_energy_J_per_m2": 1.65, "ionisation_energy_eV": 6.35, "electron_affinity_eV": 1.81, "ionisation_energy_hse06_eV": 7.07, "electron_affinity_hse06_eV": 1.59, "gap_at_face_eV": 3.39, "filled_surface_states_above_valence_top_eV": 0.62, "empty_surface_states_below_conduction_bottom_eV": 0.53, "tensile_surface_stress_averaged_over_directions_N_per_m": -0.1, "outer_atoms_move_out_from_slab_middle_A": {"O": -0.29}}, "ground_state": {"method": "r²SCAN", "program": "dft", "energy_above_hull_meV_per_atom": 26, "magnetic_order": "none"}, "run_times": {"this_property": ["The learned potential PET-OMat, first guess at the structure, which DFT may not use (40 atoms): 25 s on 4 vCPUs (AMD EPYC).", "The learned potential PET-OMat, screening and relaxations of candidate slabs, 4 runs: from 84 s (at most 128 atoms, 1 face) to 3.7 min (at most 200 atoms, 3 faces) on 16 vCPUs (AMD EPYC), summing to 10 min.", "r²SCAN relaxation in a fixed cell, 6 runs (4 k-points, cell with vacuum): from 34 s (80 atoms, 4 steps) to 3.0 min (240 atoms, 6 steps) on 16 vCPUs (AMD EPYC), summing to 8.3 min.", "r²SCAN single point, 10 runs (cell with vacuum): from 29 s (80 atoms, 4 k-points) to 2.2 min (120 atoms, 9 k-points) on 16 vCPUs (AMD EPYC), summing to 11 min.", "r²SCAN single point, 3 runs (40 atoms): from 17 s (32 k-points) to 39 s (36 k-points) on 4 vCPUs (AMD EPYC), summing to 84 s.", "r²SCAN single point with band energies, 3 runs (cell with vacuum): from 2.9 min (120 atoms, 4 k-points, bands at 12 k-points) to 5.3 min (240 atoms, 4 k-points, bands at 6 k-points) on 16 vCPUs (AMD EPYC), summing to 12 min.", "r²SCAN single point with band energies, 2 runs (40 atoms, bands at 1 k-point): 10 s (2×2×2 k-mesh) and 13 s (3×3×3 k-mesh) on 4 vCPUs (AMD EPYC).", "HSE06 single point with band energies (40 atoms, 2×2×2 k-mesh, bands at 2 k-points): 30 s on 16 vCPUs (AMD EPYC).", "HSE06 single point, 3 runs (cell with vacuum): from 38 min (160 atoms, 1 k-point) to 55 min (80 atoms, 4 k-points) on 32 vCPUs, summing to 2.3 h.", "Together these used 83 vCPU-hours.", "These runs were for 3 cuts of its faces together."]}}